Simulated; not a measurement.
{"formula": "PaCl4F", "space_group": "I4/m", "property": "lattice thermal conductivity", "of": {"temperature_K": 600}, "method": {"name": "the phonons' Boltzmann equation by relaxation times, with three-phonon and isotope scattering, and wave-like tunnelling between branches, on forces from r²SCAN+rVV10", "program": "The DFT code and phono3py 4.13, with our own scripts for the force constants", "known_error": "In our tests near 300 K, some in PBEsol, crystals that were too anharmonic for this method or had imaginary modes came out at 0.3 to 4 times the measured value."}, "notes": ["The crystal is taken as perfectly ordered, and any mixing of its elements on one kind of site, as in a solid solution, would usually lower the conductivity, and greatly if their masses differ widely.", "Pa is taken as one isotope, and the defects that radioactive decay leaves in a real crystal, which lower its conductivity, are left out.", "Wavevectors q are in the reciprocal axes of the conventional cell.", "The vibrations are calculated without spin–orbit coupling, which can shift them with such heavy atoms.", "The remaining notes are on the crystal's structure and ground state.", "Few compounds of Pa have been made, so a missing competing phase is likelier than usual.", "Where empty 5f levels set the gap, that in r²SCAN+rVV10 can be far narrower than a hybrid functional's, and we haven't tested it against measurement.", "With spin–orbit coupling a gap in r²SCAN+rVV10 is usually too narrow, so it needn't be nearer the real one than the gap without."], "caution": "Some of these results are doubtful; see the notes after them.", "values": {"conductivity_W_per_m_K": null}, "structure": {"cell": {"a": 8.584, "c": 4.516}, "sites": [["Pa", "2a", 0, 0, 0], ["Cl", "8h", 0.0797, 0.2799, 0], ["F", "2b", 0, 0, 0.5]], "relaxed_in": "r²SCAN+rVV10", "starting_structure": "a calculated one from the Alexandria database"}, "ground_state": {"method": "r²SCAN+rVV10", "program": "dft", "energy_above_hull_meV_per_atom": 23, "magnetic_order": "none"}, "notes_on_the_results": {"notes": ["The conductivity isn't settled, since the fitted force constants give imaginary phonons, among them one of 16i cm⁻¹ at q = (1/2, 1/2, 1/3) (in the Brillouin zone of I4/m), with 57% of its kinetic energy on Cl and 34% on Pa, so the crystal may be unstable at 0 K in this method, though the error from the fit or the k-points can be as large in a soft mode.", "With the imaginary modes simply left out, phono3py gives 0.47 W/(m K) at 600 K, as a mean over directions, with principal values from 0.30 to 0.80. That is by relaxation times and tunnelling, and without four-phonon scattering. It may be far off, and counts as no value. In our test in DFT, five real crystals with modes of up to 110i cm⁻¹ came out at 0.3 to 1.9 times their measured conductivities.", "Its harmonic spectrum, by frozen waves, leaves it unsettled whether any mode is imaginary. The lowest came out at 7i cm⁻¹ at q = (1/2, 1/2, 1/3)."]}, "run_times": {"this_property": ["Drawing of randomly displaced supercells: 1 s on 4 vCPUs (AMD EPYC).", "r²SCAN+rVV10 single point, 148 runs: from 8 s (18 atoms, 4 k-points) to 23 s (30 atoms, 6 k-points) on 4 vCPUs (Intel Xeon), summing to 34 min.", "r²SCAN+rVV10 single point, 12 runs (30 atoms, 2×2×2 k-mesh): 9 to 12 s each on 16 vCPUs (Intel Xeon), summing to 2.1 min.", "r²SCAN DFPT permittivity and Born charges with their ground state (6 atoms, 96 k-points, 384-point k-mesh for the field's response in a reduced basis, 640-point k-mesh for the sum of the electric susceptibility): 73 s on 16 vCPUs (Intel Xeon).", "phono3py, harmonic phonons, after a fit of force constants to given forces (6 atoms, 2,430 q-points): 19 s on 16 vCPUs (AMD EPYC).", "phono3py, phonon Boltzmann transport by relaxation times with three-phonon scattering, after a fit of force constants to given forces (6 atoms, 2,430 q-points): 3.9 min on 16 vCPUs (Intel Xeon).", "Together these used 4.3 vCPU-hours."]}}